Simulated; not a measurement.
{"formula": "LaCu2O4", "space_group": "C2/c", "property": "surface energy and band edges", "of": {"face": "(1 1 0)", "terminations": ["half a plane of O, with O at 0.66 Å and O at 0.79 Å beneath it as cut", "half a plane of O, with O at 0.86 Å and 3 Cu at 0.99 Å beneath it as cut"]}, "method": {"name": "r²SCAN on a slab, with HSE06 for the band edges that are marked so", "program": "dft"}, "notes": ["The cut leaves half of one plane on each side, and a face that ends in a whole plane can have very different values.", "The cut breaks 9.0 Cu–O (1.86 to 1.94 Å) and 9.0 La–O (2.50 to 2.53 Å) bonds per nm², for the two new faces together.", "The slab's two sides differ, so its energy and stress are their means, and any pair of numbers is in the order of the terminations.", "The slab is bare and stoichiometric. A learned potential (PET-OMat) chose its cut and starting positions, from which r²SCAN relaxed it, with its middle held.", "The remaining notes are on the crystal's structure and ground state.", "r²SCAN can choose the wrong magnetic order, or give one to a crystal that really has none."], "caution": "Some of these results are doubtful; see the notes after them.", "values": {"mean_surface_energy_J_per_m2": null, "ionisation_energy_eV": null, "electron_affinity_eV": null}, "structure": {"cell": {"a": 8.201, "b": 9.746, "c": 5.843, "beta": 133.87}, "sites": [["La", "4e", 0, 0.3754, 0.25], ["Cu", "4a", 0, 0, 0], ["Cu", "4c", 0.25, 0.25, 0], ["O", "8f", 0.1504, 0.1757, 0.1761], ["O", "8f", 0.2261, 0.4221, 0.1117]], "relaxed_in": "r²SCAN", "starting_structure": "a calculated one from the Materials Project", "slab": {"atoms": 112, "thickness_A": 20.2, "surface_cell": {"a": 6.37, "b": 10.52, "gamma": 83.7}}}, "ground_state": {"method": "r²SCAN", "program": "dft", "energy_above_hull_meV_per_atom": 0, "magnetic_order": "antiferromagnetic", "kind_of_order_is_decided_in_this_method": false}, "notes_on_the_results": {"notes": ["The slab, or the cell that it's set against, may not have kept the crystal's state of spins and orbitals. So its figures are unreliable, and none is given as a value.", "The remaining notes are on the crystal's structure and ground state.", "The magnetic order is undecided, since the lowest states are too close to rank with confidence.", "Without a U, the gap in r²SCAN of a compound with moments on an open d shell can be several times too narrow."], "on_the_method": {"known_error": "None applies, since it gives no value."}}, "run_times": {"this_property": ["The learned potential PET-OMat, first guess at the structure, which DFT may not use (14 atoms): 14 s on 4 vCPUs (Intel Xeon).", "The learned potential PET-OMat, screening and relaxations of candidate slabs, 3 runs (at most 96 atoms): from 2.2 min (1 face) to 6.6 min (13 faces) on 16 vCPUs (AMD EPYC), summing to 12 min.", "r²SCAN single point, 21 runs (spin-polarised): from 13 s (14 atoms, 175 k-points) to 18 min (56 atoms, 90 k-points, cell with vacuum) on 16 vCPUs, summing to 1.7 h.", "r²SCAN single point, 3 runs (112 atoms, 54 k-points, spin-polarised, cell with vacuum): 18 to 26 min each on 32 vCPUs (Intel Xeon), summing to 63 min.", "r²SCAN single point (14 atoms, 210 k-points, spin-polarised): 68 s on 4 vCPUs (Intel Xeon).", "r²SCAN single point (56 atoms, 15 k-points, spin-polarised, cell with vacuum): 2.5 min on 16 vCPUs (AMD EPYC).", "r²SCAN single point (14 atoms, 1,170 k-points, spin-polarised): 6 s on one H100 GPU.", "r²SCAN relaxation in a fixed cell (56 atoms, 12 k-points, spin-polarised, cell with vacuum, 6 steps): 2.3 min on 16 vCPUs (AMD EPYC).", "r²SCAN relaxation in a fixed cell, 5 runs (spin-polarised, cell with vacuum): from 4.8 min (84 atoms, 12 k-points, 7 steps) to 14 min (84 atoms, 24 k-points, 8 steps) on 16 vCPUs, summing to 41 min.", "r²SCAN relaxation in a fixed cell (112 atoms, 24 k-points, spin-polarised, cell with vacuum, 6 steps): 11 min on 32 vCPUs (Intel Xeon).", "r²SCAN single point with band energies, 3 runs (spin-polarised): from 15 s (14 atoms, 5×5×5 k-mesh, bands at 1 k-point) to 5.3 min (112 atoms, 15 k-points, bands at 17 k-points, cell with vacuum) on 16 vCPUs, summing to 9.6 min.", "r²SCAN single point with band energies (14 atoms, 48 k-points, bands at 1 k-point, spin-polarised): 24 s on 4 vCPUs (Intel Xeon).", "HSE06 single point with band energies (14 atoms, 48 k-points, bands at 1 k-point, spin-polarised): 73 s on 16 vCPUs (Intel Xeon).", "HSE06 single point, 2 runs (6 k-points, spin-polarised, cell with vacuum): 3.5 min (56 atoms) and 41 min (84 atoms) on 16 vCPUs.", "HSE06 single point (84 atoms, 8 k-points, spin-polarised, cell with vacuum): 26 min on 32 vCPUs (Intel Xeon).", "Together these used 110 vCPU-hours and 6 s of an H100.", "These runs were for 5 cuts of its faces together."]}}